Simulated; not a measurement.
{"property": "migration barrier of a dopant or an impurity", "host": "ZnTe", "host_structure": "zinc-blende", "guest": "Ar", "defect": "interstitial Ar", "charge": 0, "unpaired_electrons": 0, "choice_of_charge": "Only this charge was tried. It needn't be the stable one at a given Fermi level.", "definition": "The highest point of the lowest path that was found on which the guest can travel without end in at least one direction, counted from the defect's lowest form (a form is a relaxed local minimum), at a fixed charge and spin. As for diffusion in equilibrium, the path needn't pass through that form, though a guest that starts there has to get out of it first. The guest may take a host atom's site while that atom stays beside it (within 3.3 Å for the lowest form, unless the path has a lower one, and about 4.7 Å on the way, or 0.3 Å more in the larger cell). It leaves out the energy to form the defect, and any trapping at others.", "method": "Plane-wave PAW DFT in our DFT code, on the host's r²SCAN lattice, with the supercell fixed and all atoms free. Forms were relaxed from many starts and joined by climbing-image elastic bands, in r²SCAN at 420 eV, in 64 sites with 2×2×2 k-points. The search then went on from its low forms and hops in 128 sites with one mean-value k-point. In all it took 43 relaxations and 18 bands in r²SCAN. r²SCAN's barrier is from single points on the deciding structures, at 520 eV with 2×2×2 k-points. HSE06's adds to each of those the change from r²SCAN to HSE06 in the 64-site cell, where both relaxed the forms and the bands. HSE06 had no search of its own. The barrier has no spin polarisation. Single points at 420 eV, with the searches' k-points, then tested the lowest form and the highest saddle against r²SCAN's triplet and, if that lay under 2.5 eV above, against a start with opposite spins. Warnings about magnetism can come from those. There is no zero-point, thermal, spin–orbit or added dispersion term.", "known_errors": "Against measured barriers of interstitials, r²SCAN missed 13 in covalent semiconductors, mostly silicon, by 0.11 eV on average (at worst 0.75 too low); 5 of H, Li and He in TiO₂, SnO₂ and In₂O₃ by 0.42 eV on average (at worst 1.15 too low); and 10 loosely measured ones, most in nitrides, by 0.43 eV on average (at worst 1.15 too low). HSE06 did about as well. None was of a halogen or in HfO₂, ZrO₂ or Al₂O₃, and a measured barrier can include trapping or be along a harder direction. The search can miss a lower form or path. A second one, with other random starts and twice the effort, moved 3 of 97 barriers by over 0.1 eV. VASP, on the same structures, came within 0.02 eV of 18 r²SCAN barriers of closed-shell defects in hosts with a gap, on average, and 0.11 at worst.", "migration_barrier_eV": {"r2SCAN": 0.95, "HSE06": 0.91}, "r2SCAN_barrier_is_for_travel": "in all three dimensions", "directions": {"about": "These are r²SCAN's as relaxed, and those by extent count from form A. Directions and planes are in the conventional cell, and stand for their equivalents, which together may span more dimensions than one path does. All but the lowest had a lighter search, and so are upper bounds.", "r2SCAN_barriers_by_extent_of_travel_eV": {"in all three dimensions": 0.96}}, "path": {"about": "Structures and energies here are r²SCAN's as relaxed, before the final single points, and energies count from form A. A letter stands for all of a form's copies by symmetry, and a hop may be taken either way. Up to five of the lowest forms are listed, with those on the path. Other atoms than those named may lie well off their sites.", "forms": {"A": {"r2SCAN_energy_eV": 0.0, "is": "Ar between the sites. Nearest to the guest are 4 Zn at 2.79 to 2.80 Å and 6 Te at 3.17 to 3.18 Å."}, "B": {"r2SCAN_energy_eV": 0.82, "is": "Ar between the sites. Nearest to the guest are 4 Te at 2.92 Å and 6 Zn at 3.10 to 3.11 Å."}}, "hops": [{"hop": 1, "between": ["A", "A"], "largest_moves": "Ar by 4.3 Å", "r2SCAN_energies_along_it_eV": [0.0, 0.21, 0.46, 0.72, 0.89, 0.96, 0.93, 0.73, 0.48, 0.23, 0.0], "is_the_highest": true}], "a_sequence_of_hops_that_repeats": [1], "at_the_highest_saddle": "Nearest to the guest are 1 Zn at 2.53 Å and 2 Te at 3.01 to 3.14 Å."}, "r2SCAN_as_relaxed_by_sites_in_the_supercell_eV": {"64": 0.95, "128": 0.96, "64, for the larger cell's form and saddle": 0.95}, "structures": {"about": "The cells are the host's r²SCAN ones. The atoms are those within 4.5 Å of the guest, in Å from it, as r²SCAN relaxed them. The saddle needn't lie beside the lowest form.", "space_group": "F-43m (216)", "conventional_cell_ang": [[6.114, 0.0, 0.0], [0.0, 6.114, 0.0], [0.0, 0.0, 6.114]], "supercell_ang": [[0.0, 12.227, 12.227], [12.227, 0.0, 12.227], [12.227, 12.227, 0.0]], "lowest_form": ["Ar 0.00 0.00 0.00", "Zn 1.62 -1.61 1.61", "Zn 1.62 1.61 -1.61", "Zn -1.61 -1.61 -1.62", "Zn -1.61 1.62 1.62", "Te 0.00 -3.17 0.00", "Te 3.18 0.00 0.00", "Te 0.00 0.00 -3.18", "Te -0.01 0.00 3.18", "Te -3.18 0.00 0.00", "Te 0.00 3.18 0.00"], "highest_saddle": ["Ar 0.00 0.00 0.00", "Zn -1.06 1.06 -2.04", "Te 2.05 -2.05 0.82", "Te -2.22 2.22 -0.01", "Zn 2.86 0.26 1.71", "Zn -0.25 -2.86 1.71", "Te 1.16 1.86 3.03", "Te -1.86 -1.16 3.03", "Zn -3.43 0.39 1.54", "Te -1.93 -1.16 -3.03", "Zn -0.39 3.44 1.53", "Te 1.17 1.93 -3.04", "Zn 2.81 -2.81 -1.51"]}, "warnings_in_any_run_including_those_set_aside": {"cutoff_below_recommended": "The cutoff of 420 eV is below the recommended 510 eV.", "neb_end_point": "The last end point is roughly 0.003 eV above its minimum, with a residual force of 0.0263 eV/Å, so the barrier from this end point is underestimated.", "lost_moment": "An atom or the cell lost its initial magnetic moment."}, "run_times": ["a first look at one charge, with several r²SCAN relaxations side by side, in our DFT code (65 atoms): 884 s on 16 vCPUs (AMD EPYC).", "a stretch of the search, which is many r²SCAN relaxations and elastic bands, in our DFT code, 3 runs (65 to 129 atoms): 938 to 6,273 s each on 16 vCPUs (AMD EPYC).", "r²SCAN single point, in our DFT code, 2 runs (65 atoms): 85 to 181 s each on 16 vCPUs (AMD EPYC).", "r²SCAN single point, at the higher cutoff and on the finer mesh, in our DFT code, 4 runs (129 atoms): 207 to 296 s each on 16 vCPUs (AMD EPYC).", "relaxations in r²SCAN and then in HSE06, in our DFT code (65 atoms): 681 s on 16 vCPUs (AMD EPYC).", "elastic bands in r²SCAN and then in HSE06, with their ends' relaxations, in our DFT code, 3 runs (65 atoms): 1,315 to 1,455 s each on 32 vCPUs (AMD EPYC).", "HSE06 single point, in our DFT code (65 atoms): 467 s on 16 vCPUs (AMD EPYC).", "r²SCAN single points that test a closed shell against spin-polarised states, in our DFT code (129 atoms): 462 s on 16 vCPUs (AMD EPYC).", "r²SCAN and HSE06 single points that test a closed shell against spin-polarised states, in our DFT code, 2 runs (65 atoms): 2,666 to 6,040 s each on 16 vCPUs (AMD EPYC, Intel Xeon)."]}